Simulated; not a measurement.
{"formula": "NiWO4", "space_group": "P2/c", "property": "relaxed structure and ground state", "method": {"name": "r²SCAN+U (U = 2.4 eV on Ni and 3 eV on W)", "program": "dft", "spin_orbit_shift_from": {"band gap": "r²SCAN+U+SOC"}, "in_general": "The crystal is relaxed with density functional theory in a plane-wave PAW code, using r²SCAN+U, with spin. That is r²SCAN, a meta-GGA functional, with Dudarev's U of 1.4 eV on Ti, 1 eV on V, 1 eV on Cr, 1.7 eV on Mn, 2.5 eV on Fe, 2.3 eV on Co, 2.4 eV on Ni, 2.7 eV on Mo and 3 eV on W. DFT starts from a learned potential's guess (PET-MAD or PET-OMat) where that lies near the starting structure, and from the starting structure too where the guess goes far. A few collinear magnetic orders are tried wherever a moment survives, and the relaxation keeps the starting symmetry unless such an order, or an order of the orbitals, lowers it. All this is at 0 K, for perfectly ordered crystals, without zero-point energy, spin–orbit coupling or long-range dispersion forces. Each U acts on the metal's d orbitals, made orthogonal to its neighbours' orbitals. Shinagawa et al. fitted the values to oxides' enthalpies and cathodes' voltages (2026, arXiv:2611.35542), and we refitted V's and Fe's to measured enthalpies, since theirs act on other orbitals and are too strong on these. With a U the d electrons can settle in several states. So where a magnetic ion's electrons have a choice of orbitals, or a magnet has little or no gap, the DFT code searches for the lowest state within the cell. Where its orbitals have less symmetry than the crystal, the atoms are free to follow. Bonding puts some charge into orbitals that are formally empty, most often under 0.4 of an electron for each orbital and spin, but up to about 0.75 in those that point at the anions around trivalent or tetravalent Mn or Ni. So a d shell's printed occupations add up to more than its ion's count, by about 0.3 for a divalent ion in an oxide, 1 for a trivalent one, 2 for a tetravalent one, and 2 to 4.5 where it is formally empty.", "caveats": ["The formation energy isn't corrected for the coupling, since this method fits the reference for elemental W to measurements.", "The reference energies of O₂, F₂, Cl₂ and each metal with a U, and most values of U, were fitted to measured formation enthalpies, which may have included this crystal's."]}, "notes": ["The formation energy isn't corrected for the coupling, since this method fits the reference for elemental W to measurements."], "structure": {"cell": {"a": 4.611, "b": 5.674, "c": 4.918, "beta": 89.97}, "sites": [["Ni", "2e", 0, 0.1581, 0.25], ["W", "2f", 0.5, 0.6799, 0.25], ["O", "4g", 0.2421, 0.1227, 0.5967], ["O", "4g", 0.2809, 0.392, 0.068]], "relaxed_in": "r²SCAN+U (U = 2.4 eV on Ni and 3 eV on W)", "starting_structure": "a measured one from the Crystallography Open Database", "before_relaxation": {"space_group": "P2/c", "cell": {"a": 4.599, "b": 5.661, "c": 4.907, "beta": 90.03}, "sites": [["Ni", "2e", 0, 0.1616, 0.25], ["W", "2f", 0.5, 0.6786, 0.25], ["O", "4g", 0.2356, 0.1228, 0.6047], ["O", "4g", 0.2759, 0.3895, 0.0796]]}}, "values": {"volume_Å3_per_atom": 10.72, "density_g_per_cm3": 7.91, "formation_energy_eV_per_atom": -1.94, "band_gap_eV": 3.14, "least_direct_gap_eV": 3.28, "band_gap_with_spin_orbit_eV": 3.12, "magnetic_order": "antiferromagnetic", "net_spin_moment_μB_per_formula_unit": 0.0, "largest_atomic_spin_moment_μB": 1.7}, "measured": ["Measured at an unlisted temperature: a = 4.599 Å, b = 5.661 Å, c = 4.907 Å and β = 90.03° (Weitzel, Zeitschrift für Kristallographie 144, 238, 1976; COD 8103678). The relaxed volume is 0.7% larger. In the measured cell, the relaxed fractional coordinates put every atom within 0.07 Å of its measured place."], "notes_on_the_results": {"notes": ["Relaxed NiWO₄: space group P2/c, 12 atoms in the primitive cell, 10.72 Å³ per atom, 7.91 g/cm³", "Neighbours: Ni has 6 O (2 at 2.05, 2 at 2.06 and 2 at 2.09 Å) [NiO₆ octahedron, angles 80 to 100°]. W has 6 O (2 at 1.80, 2 at 1.91 and 2 at 2.12 Å) [WO₆ octahedron, uneven bonds, angles 75 to 103°]. O1 has 1 W at 1.80 Å and 2 Ni at 2.05 and 2.09 Å. O2 has 2 W at 1.91 and 2.12 Å and 1 Ni at 2.06 Å. The shortest Ni–Ni distance is 3.04 Å, W–W 3.20 Å and Ni–W 3.49 Å.", "Formation energy: −1.940 eV per atom, from Ni's fitted energy, W's fitted energy and O₂'s fitted energy.", "Magnetism: antiferromagnetic, with no net moment. Spins are parallel out to 4.59 Å, and opposed in all of the Ni–Ni pairs at 4.61 Å and in none at 4.92 Å. The spins form alternating (100) layers, 4.6 Å apart. The moments within atomic spheres, whose radii are about 0.4 of each atom's shortest bond and so grow with it, are Ni ±1.70, O1 ±0.04 μB.", "This is the lowest state found from 13 collinear starts. On the structure relaxed from parallel spins, rougher runs with fewer k-points give the states these energies in meV per Ni, by the share of Ni–Ni pairs that are opposed: this order (none at 3.04 Å, none at 4.59 Å and all at 4.61 Å), −7.7; none at 3.04 Å, all at 4.59 Å and none at 4.61 Å, −4.5; none at 3.04 Å, all at 4.59 Å and all at 4.61 Å, −3.7; half at 3.04 Å, half at 4.59 Å and all at 4.61 Å, −3.5; all at 3.04 Å, all at 4.59 Å and none at 4.61 Å, −1.7; parallel, 0. With the full k-points, and relaxed only where that promised a gain, this state lies 7.7 meV per Ni below parallel spins. Relaxing this order promised next to no gain, so its structure is the one to which the parallel start relaxed. The list leaves out further states, from −2.9 up.", "Occupations of the d shells' natural orbitals, out of 1 for each spin, with U = 2.4 eV on Ni and 3 eV on W: Ni, majority 1.00 × 3, 0.99 × 2 and minority 1.00, 0.99 × 2, 0.13 × 2; W, 0.39 × 2, 0.35, 0.34, 0.32 in both spins.", "Band gap (r²SCAN+U): 3.14 eV, indirect. The least direct gap is 3.28 eV. That is in the zone of the magnetic cell, which is twice as large as the crystal's primitive cell and folds its bands.", "Band gap in r²SCAN+U, with spin–orbit coupling: 3.12 eV, against 3.14 eV without it.", "Spin moments in μB with the coupling (and without it, on the same k-mesh), given without their signs, and started from the ground state's own along c: Ni 1.70 (1.70). Orbital moments aren't counted."]}, "run_times": {"this_calculation": ["r²SCAN+U single point, 15 runs: from 6 s (12 atoms, 48 k-points, light settings) to 22 s (24 atoms, 24 k-points, spin-polarised, light settings) on 4 vCPUs (Intel Xeon), summing to 4.5 min.", "r²SCAN+U single point, 7 runs (spin-polarised): from 5 s (24 atoms, 24 k-points, light settings) to 57 s (12 atoms, 300 k-points) on 16 vCPUs (Intel Xeon), summing to 3.0 min.", "r²SCAN+U relaxation (12 atoms, 72 k-points, spin-polarised, 8 steps): 2.9 min on 16 vCPUs (Intel Xeon).", "r²SCAN+U single point with band energies, 2 runs (24 atoms, 150 k-points, spin-polarised): 57 s (bands at 26 k-points) and 99 s (bands at 93 k-points) on 16 vCPUs (Intel Xeon).", "r²SCAN+U+SOC single point with band energies (24 atoms, 24 k-points, bands at 15 k-points): 92 s on 16 vCPUs (Intel Xeon).", "Together these used 3.0 vCPU-hours."]}}